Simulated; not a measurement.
{"formula": "SrSiO3", "space_group": "C2/c", "property": "relaxed structure and ground state", "method": {"name": "revPBE+D3", "program": "dft", "in_general": "The crystal is relaxed with density functional theory in a plane-wave PAW code, using revPBE+D3, with spin. That is revPBE, a GGA functional, with the D3(BJ) correction for dispersion forces. DFT starts from a learned potential's guess (PET-MAD or PET-OMat) where that lies near the starting structure, and from the starting structure too where the guess goes far. A few collinear magnetic orders are tried wherever a moment survives, and the relaxation keeps the starting symmetry unless such an order lowers it. All this is at 0 K, for perfectly ordered crystals, without zero-point energy, spin–orbit coupling or a Hubbard U."}, "values": {"volume_Å3_per_atom": 15.01, "density_g_per_cm3": 3.62, "formation_energy_eV_per_atom": -3.005, "band_gap_eV": 4.91, "least_direct_gap_eV": 4.96, "magnetic_order": "none"}, "structure": {"cell": {"a": 12.343, "b": 7.152, "c": 10.962, "beta": 111.44}, "sites": [["Sr", "4c", 0.25, 0.25, 0], ["Sr", "8f", 0.0866, 0.2413, 0.499], ["Si", "4e", 0, 0.8334, 0.25], ["Si", "8f", 0.1248, 0.4571, 0.2461], ["O", "4e", 0, 0.3656, 0.25], ["O", "8f", 0.0474, 0.0635, 0.8896], ["O", "8f", 0.1083, 0.3089, 0.7482], ["O", "8f", 0.1275, 0.4073, 0.1042], ["O", "8f", 0.2235, 0.4047, 0.3845]], "relaxed_in": "revPBE+D3", "starting_structure": "a measured one from the Crystallography Open Database", "before_relaxation": {"space_group": "C2/c", "cell": {"a": 12.333, "b": 7.146, "c": 10.885, "beta": 111.57}, "sites": [["Sr", "4c", 0.25, 0.25, 0], ["Sr", "8f", 0.0873, 0.2396, 0.4992], ["Si", "4e", 0, 0.8319, 0.25], ["Si", "8f", 0.1241, 0.4574, 0.246], ["O", "4e", 0, 0.369, 0.25], ["O", "8f", 0.0468, 0.0658, 0.8888], ["O", "8f", 0.1072, 0.3097, 0.7495], ["O", "8f", 0.1272, 0.4067, 0.1045], ["O", "8f", 0.222, 0.4059, 0.3832]]}}, "measured": ["Measured at 293 K: a = 12.333 Å, b = 7.146 Å, c = 10.885 Å and β = 111.57° (Nishi, Acta Crystallographica C, 1997; COD 2006166). The relaxed volume is 1.0% larger. In the measured cell, the relaxed fractional coordinates put every atom within 0.03 Å of its measured place."], "notes_on_the_results": {"notes": ["Relaxed SrSiO₃: space group C2/c, 30 atoms in the primitive cell, 15.01 Å³ per atom, 3.62 g/cm³", "Neighbours: Sr1 and Sr2 have 8 O at 2.45 to 2.74 Å. Si1 and Si2 have 4 O at 1.60 to 1.69 Å [SiO₄ tetrahedron, angles 106 to 126°]. O1 and O3 have 2 Si at 1.69 Å (134° apart) and 2 Sr at 2.69 to 2.71 Å. O2, O4 and O5 have 1 Si at 1.60 to 1.61 Å and 3 Sr at 2.45 to 2.74 Å. The shortest Si–Si distance is 3.11 Å and Sr–Si 3.34 Å.", "Formation energy: −3.005 eV per atom, from fcc Sr (space group Fm-3m), Si (space group Fd-3m) and O₂ molecules.", "Magnetism: no moments survive from a start with parallel spins.", "Band gap (revPBE+D3): 4.91 eV, indirect, from a point near k = (0.08, 0, 0.3) to Γ. At their nearest, the two edges' k-points lie 0.20 Å⁻¹ apart. The least direct gap is 4.96 eV, at Γ. Here k is in the reciprocal axes of the conventional cell."]}, "run_times": {"this_calculation": ["revPBE+D3 single point (30 atoms, 24 k-points, spin-polarised): 20 s on 4 vCPUs (AMD EPYC).", "revPBE+D3 single point (30 atoms, 96 k-points): 14 s on 16 vCPUs (AMD EPYC).", "revPBE+D3 relaxation (30 atoms, 24 k-points, 6 steps): 5 s on 16 vCPUs (AMD EPYC).", "revPBE+D3 single point with band energies (30 atoms, 24 k-points, bands at 52 k-points): 11 s on 16 vCPUs (AMD EPYC).", "revPBE+D3 single point with band energies, 2 runs (30 atoms, 24 k-points): 16 s (bands at 11 k-points) and 17 s (bands at 16 k-points) on 4 vCPUs (AMD EPYC).", "s-dftd3, D3 dispersion energies at several volumes (30 atoms): 1 s on 4 vCPUs (AMD EPYC).", "Together these used 12 vCPU-minutes."]}}